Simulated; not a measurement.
{"material": "amorphous C₉₅H₅ at 3.186 g/cm³", "nominal_atomic_percent": {"C": 95.0, "H": 5.0}, "how_its_cells_were_made": "Learned potentials (NEPs) cooled 6 melts of about 104 atoms (starting temperature 4000 K) at 35 to 560 K/ps, at the stated density. Of several coolings of each, the amorphous one of lowest energy was annealed by the learned potential PET-MAD. The amorphous ones were 6 from NEP89. VASP, in r²SCAN+rVV10 without spin, then relaxed each glass's atoms at 0 K. Springs hindered gas molecules from forming while it was hot. The density is an input. So fast a quench leaves far more dangling bonds than a real film has, and the composition may really crystallise or unmix.", "cell": "Number 1 of 6. One cell's values scatter about the glass's.", "atoms_in_the_cell": {"C": 100, "H": 6}, "structure": {"method": "A learned potential's quench, last relaxed in r²SCAN+rVV10 by our DFT code.", "cubic_cell_side_angstrom": 8.569, "positions_angstrom": {"C": [[3.76, 3.32, 3.75], [4.6, 7.2, 4.05], [1.39, 7.22, 6.8], [4.29, 5.01, 8.03], [1.57, 7.98, 4.47], [6.99, 2.57, 5.83], [5.9, 5.34, 4.64], [0.38, 8.02, 1.61], [7.69, 1.89, 2.04], [3.33, 1.92, 3.56], [1.94, 2.51, 4.25], [4.57, 4.97, 5.41], [7.64, 3.79, 3.48], [8.4, 3.86, 7.2], [8.52, 5.39, 7.3], [2.56, 1.64, 8.36], [6.25, 7.56, 5.88], [4.44, 0.64, 5.4], [4.99, 0.86, 0.82], [2.91, 1.32, 2.21], [6.18, 3.95, 3.98], [0.55, 3.21, 8.36], [3.91, 2.9, 6.6], [5.55, 6.19, 3.44], [1.36, 1.27, 6.24], [0.25, 4.94, 5.18], [4.92, 3.93, 3.07], [2.34, 7.42, 0.2], [0.58, 6.57, 2.1], [2.73, 3.76, 0.76], [1.66, 2.76, 5.76], [4.77, 7.72, 5.56], [5.61, 1.28, 4.66], [2.08, 3.11, 8.11], [6.21, 1.5, 0.05], [6.63, 7.83, 2.0], [7.62, 8.27, 1.02], [4.04, 7.11, 6.81], [4.65, 3.47, 7.96], [6.82, 0.3, 5.13], [0.43, 3.97, 1.23], [0.0, 4.97, 3.74], [3.75, 1.7, 0.95], [7.91, 5.97, 8.55], [1.82, 5.95, 0.13], [1.2, 8.31, 0.43], [3.06, 8.36, 2.41], [2.17, 7.6, 3.28], [2.03, 6.23, 2.74], [1.65, 5.07, 3.67], [5.12, 3.93, 1.65], [1.55, 1.79, 1.84], [7.67, 7.47, 8.22], [4.47, 3.45, 5.33], [0.62, 1.71, 4.06], [1.68, 5.53, 5.14], [7.7, 3.43, 1.92], [5.35, 8.43, 1.91], [3.39, 7.47, 1.22], [6.4, 7.84, 7.4], [0.13, 1.72, 8.42], [6.48, 3.93, 0.96], [6.28, 0.76, 7.36], [0.51, 5.61, 0.94], [3.8, 1.41, 6.42], [1.38, 1.2, 0.49], [7.91, 5.71, 6.02], [0.39, 3.55, 5.72], [1.48, 6.96, 5.38], [6.78, 6.75, 2.8], [7.28, 1.15, 6.33], [0.11, 0.97, 7.07], [1.75, 3.37, 1.87], [2.7, 0.81, 7.1], [7.52, 1.23, 0.73], [1.41, 5.81, 7.32], [3.86, 5.58, 6.66], [6.14, 3.06, 8.22], [7.03, 3.4, 7.05], [2.26, 3.75, 3.37], [1.09, 0.64, 4.94], [2.74, 7.82, 7.32], [4.66, 5.31, 2.45], [2.52, 3.51, 6.72], [6.61, 5.32, 0.32], [8.17, 6.32, 3.18], [4.66, 7.96, 0.63], [6.76, 6.19, 5.54], [5.47, 5.81, 8.37], [4.41, 8.34, 3.1], [5.79, 2.77, 4.96], [5.18, 7.21, 7.99], [2.41, 5.05, 6.43], [3.02, 5.19, 0.56], [4.35, 0.94, 3.97], [0.4, 1.32, 2.63], [8.13, 2.77, 4.71], [4.08, 3.16, 0.79], [0.37, 8.09, 7.63], [3.36, 5.97, 1.82]], "H": [[8.39, 7.03, 3.97], [3.84, 5.27, 4.68], [3.64, 6.71, 4.09], [7.56, 0.09, 4.38], [6.85, 1.64, 2.69], [5.26, 0.96, 7.01]]}}, "density": {"method": "It's an input.", "g_per_cm3": 3.19}, "pressure": {"method": "The static pressure at that density, in r²SCAN+rVV10 by our DFT code.", "known_error": "It was within 1.5 GPa of VASP's in 19 films. It depends on the quench, and isn't a prediction of a deposited film's stress.", "gpa": 9.9}, "thermal_conductivity": {"method": "Calculated by the harmonic theory of Allen and Feldman, in r²SCAN+rVV10 without spin, by our plane-wave PAW DFT code. That relaxed the cell's atoms again at its volume, to 0.003 eV/Å, and found its force constants by perturbation theory, at 500 eV and the k-point (¼, ¼, ¼). They were interpolated to 4×4×4 wavevectors. The long-ranged forces of the Born charges are left out in this cell, where the filled and empty levels at that k-point, which may be a defect's, lie within 0.5 eV, and the levels there are smeared by 0.05 eV. A mode's diffusivity sums its couplings to the others by the heat flux, and we gave that sum's delta function a Gaussian's standard deviation of 3.1 meV, which is four spacings of the lower half of the modes. The modes have Bose–Einstein statistics, and the structure is frozen at every temperature. Anharmonicity, the long free paths of sound waves, any electrons' heat and a film's interfaces are left out.", "known_error": "It failed its check, and can read far too low. For 17 films of silicon nitride, silicon and carbon at room temperature, it gave a median 0.7 of the measured value, and 0.4 to 1.0 for eight in ten. It told them apart no better than one constant does. Hydrogenated silicon came out at a third of the measured value, and a bulk diamond-like carbon at under a tenth. Three carbon films read 0.8 to 1.5 at room temperature, and 0.4 to 0.9 at 100 K.", "cautions": ["Some of these results are doubtful; see the notes after them."], "at_300_k_w_per_m_k": 2.43, "along_x_y_and_z_at_300_k_w_per_m_k": [2.37, 2.58, 2.33], "by_temperature_w_per_m_k": {"100 K": 0.48, "150 K": 0.972, "200 K": 1.49, "250 K": 1.99, "300 K": 2.43, "400 K": 3.1, "500 K": 3.56, "600 K": 3.88}, "notes_on_the_results": {"cautions": ["In this cell, halving or doubling the Gaussian changes the value at 300 K by 20%.", "In this cell, halving or doubling the Gaussian changes the value at 100 K by 58%."]}}, "run_times": ["r²SCAN+rVV10 relaxation, perturbation theory and Allen–Feldman sums in our DFT code (106 atoms): 272 s on 16 vCPUs (AMD EPYC)."]}